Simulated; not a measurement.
{"formula": "CoPt12In3", "space_group": "P4/mmm", "property": "orbital make-up of the electronic states", "method": {"name": "r²SCAN, with Löwdin's projections of the states", "program": "our DFT code", "known_error": "In our tests on 61 crystals, our DFT code and VASP agreed within 0.05 eV on a centre and 1 point on a share nine times in ten, but another choice of orbitals often changes a share by 10 to 60% of itself, and typically moves a centre by 0.1 eV, or by 0.3 for an early metal's d and 0.7 for a metal's p."}, "notes": ["Our DFT code projects the states on free atoms' orbitals, made orthogonal by Löwdin's method, and our own script averages over energy, so counts and shares are approximate.", "A shell's centre is the mean energy of the middle 80% of its filled states, over all its element's atoms, and its marks are the means around their 10% and 90% points. Its count includes its share of the bonds, so a formally empty shell has one too.", "Energies are from the Fermi level, and states are counted down to −12 eV, or −17 for In 5s and In 5p. A shell may have gaps between its marks, so its centre is a mean and needn't be a level. Weight in a distant band can pull a mark far out, and the centre too.", "Densities of states are of both spins, and are converged to about 5%, except beside narrow peaks and in dips. Those at the Fermi level are averaged over about 0.1 eV, so beside a steep edge they take in its tail.", "The rest of the states lies in shells that aren't named, such as most elements' outer s, or in no orbital, as between the atoms. Most metals' empty p shells aren't projected on, so their neighbours' counts and shares take in part of that weight.", "These states are calculated without spin–orbit coupling, which would split In 5p and Pt 5d.", "The remaining notes are on the crystal's structure and ground state.", "r²SCAN puts the magnetic metals Cr, Fe and Co too low in energy beside many of their compounds, so one that has been made can seem unstable, most of all where that element is among its competing phases.", "r²SCAN can give a metal moments that are too large, or that the real one lacks, and can choose the wrong order."], "caution": "The crystal's structure or ground state is in some doubt; see the notes after the results.", "structure": {"cell": {"a": 3.979, "c": 15.926}, "sites": [["Co", "1a", 0, 0, 0], ["Pt", "1c", 0.5, 0.5, 0], ["Pt", "1d", 0.5, 0.5, 0.5], ["Pt", "2h", 0.5, 0.5, 0.2452], ["Pt", "4i", 0, 0.5, 0.1167], ["Pt", "4i", 0, 0.5, 0.3727], ["In", "1b", 0, 0, 0.5], ["In", "2g", 0, 0, 0.2456]], "relaxed_in": "r²SCAN", "starting_structure": "a calculated one from the Alexandria database"}, "values": {"filled_shells": {"Co 3d": {"electrons_per_atom": 7.5, "centre_eV": -2.85, "lower_mark_eV": -5.2, "upper_mark_eV": -0.6}, "Pt 5d": {"electrons_per_atom": 9.0, "centre_eV": -3.24, "lower_mark_eV": -5.7, "upper_mark_eV": -1.0}, "In 5s": {"electrons_per_atom": 1.2, "centre_eV": -6.45, "lower_mark_eV": -9.2, "upper_mark_eV": -0.6}, "In 5p": {"electrons_per_atom": 2.1, "centre_eV": -4.76, "lower_mark_eV": -7.7, "upper_mark_eV": -1.6}}, "states_at_the_fermi_level_per_eV_per_atom": 0.79, "mean_states_per_eV_per_atom_in_ranges_from_the_fermi_level": {"−1.5 to 0 eV": 0.99, "−0.3 to 0 eV": 0.85, "0 to 0.3 eV": 0.63, "0 to 1.5 eV": 0.39}, "shares_at_the_fermi_level_percent": {"Pt 5d": 82, "Co 3d": 5, "In 5s": 3, "In 5p": 2, "the rest": 8}, "states_at_the_fermi_level_per_eV_per_atom_of_its_element": {"Co 3d": 0.62, "Pt 5d": 0.86, "In 5s": 0.14, "In 5p": 0.1}}, "ground_state": {"method": "r²SCAN", "program": "our DFT code", "energy_above_hull_meV_per_atom": 8, "magnetic_order": "ferromagnetic", "kind_of_order_is_decided_in_this_method": false}, "notes_on_the_results": {"notes": ["Within 1.5 eV of the Fermi level the density of states, per eV and atom and averaged over about 0.1 eV, is highest (1.57) at the lower end of that range. Within 1.5 eV of the Fermi level it is lowest (0.15) at +1.30 eV.", "The remaining notes are on the crystal's structure and ground state.", "The magnetic order is undecided, since the lowest states are too close to rank with confidence."]}, "run_times": {"this_property": ["Our DFT code, r²SCAN single point with density of states (16 atoms, 243 k-points, 1,445-point k-mesh for the density of states, spin-polarised): 80 s on 16 vCPUs (AMD EPYC)."]}}